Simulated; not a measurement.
{"formula": "GaSb", "space_group": "F-43m", "property": "the optical frequencies, with the atoms that move in each", "method": {"name": "lattice dynamics at Γ, starting from the crystal as relaxed in vdW-DF-cx", "program": "VASP 6.6.1", "run_in": "vdW-DF-cx", "as_run": ["VASP calculated the vibrations at Γ from displacements in vdW-DF-cx, for the relaxed crystal."], "in_general": "The harmonic frequencies at the zone centre of the primitive cell are calculated in the ground state's own method and magnetic order, for a metal or an insulator. They leave out the longitudinal shift, anharmonicity and the rest of the zone, so they can't show that a crystal is stable. Against 15 or more crystals' measurements, r²SCAN's and HSE06's highest frequency was typically 2 or 3% off, more if soft. Our DFT code gives the force constants, or VASP the forces on displaced atoms, from which our own scripts take them. The scripts impose the crystal's symmetry and the acoustic sum rule, and find the modes."}, "notes": ["VASP calculated the vibrations at Γ from displacements in vdW-DF-cx, for the relaxed crystal."], "structure": {"cell": {"a": 6.131}, "sites": [["Ga", "4a", 0, 0, 0], ["Sb", "4c", 0.25, 0.25, 0.25]], "relaxed_in": "vdW-DF-cx", "starting_structure": "a calculated one from the Materials Project"}, "values": {"lowest_optical_vibration_at_Γ_in_cm⁻¹": 218, "highest_vibration_at_Γ_without_the_longitudinal_shift_in_cm⁻¹": 218}, "notes_on_the_results": {"notes": ["Optical vibrations at Γ in cm⁻¹: 218 (×3). Its kinetic energy is 64% Ga and 36% Sb.", "Each element's frequency in cm⁻¹, if one of its atoms moved in every primitive cell, all in step, with the other atoms held, as a root mean square over sites and directions: Ga 174 and Sb 131. The root mean square of all the frequencies at Γ, with the three acoustic ones as zero, is 154 cm⁻¹."]}, "run_times": {"this_calculation": ["VASP, vdW-DF-cx forces in one displaced cell for Γ phonons, 4 runs (2 atoms, 15×15×15 k-mesh): 66 s to 3.9 min each on 16 vCPUs, summing to 7.6 min."]}}